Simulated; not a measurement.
{"formula": "Ba2YMnS5", "space_group": "Cmc2_1", "property": "relaxed structure and formation energy", "method": {"name": "r²SCAN+rVV10", "program": "dft", "known_error": "On compounds with a large volume per atom in our tests, it missed measured formation enthalpies by 0.06 eV per atom and volumes by 1.7% on average. Its competing phases and elements may have used one too. Put on one zero, their energies agreed within 0.13 meV per atom in nine of ten, but about one magnetic run in fifty ended in another state."}, "notes": ["A learned potential took the relaxation's first steps, and DFT finished it. No distortion of lower symmetry was looked for, except any that an order of spins or orbitals brings, so the crystal may be unstable against one.", "The hull is built from a list of measured and predicted phases of these elements, in the same method. Most of those were relaxed by a learned potential and then loosely by DFT, which in a few left the potential's cell as it was.", "In our tests the cohesive energies of 22 transition metals missed by 0.4 eV per atom on average, and a compound carries its elements' errors in proportion.", "A label such as Ba1 counts that element's sites, in the structure's order.", "Our list of phases has no other structure of this formula, so none was compared.", "Its gap is called direct or indirect in the zone of the magnetic cell, which is twice as large as the crystal's primitive cell and folds its bands.", "r²SCAN+rVV10 can choose the wrong magnetic order, or give one to a crystal that really has none."], "caution": "Some of these results are doubtful; see the notes after them.", "structure": {"cell": {"a": 4.165, "b": 17.641, "c": 12.661}, "sites": [["Ba", "4a", 0, 0.1226, 0], ["Ba", "4a", 0, 0.1282, 0.3543], ["Y", "4a", 0, 0.1974, 0.6644], ["Mn", "4a", 0, 0.4459, 0.2566], ["S", "4a", 0, 0.0326, 0.6814], ["S", "4a", 0, 0.3078, 0.0262], ["S", "4a", 0, 0.3172, 0.3136], ["S", "4a", 0, 0.3448, 0.6761], ["S", "4a", 0, 0.5005, 0.4137]], "relaxed_in": "r²SCAN+rVV10", "before_relaxation": {"source": "a calculated one from the Alexandria database", "space_group": "Cmc2_1", "cell": {"a": 4.15, "b": 18.058, "c": 12.951}, "sites": [["Ba", "4a", 0, 0.1246, 0], ["Ba", "4a", 0, 0.126, 0.3559], ["Y", "4a", 0, 0.1998, 0.6619], ["Mn", "4a", 0, 0.4408, 0.2649], ["S", "4a", 0, 0.0406, 0.6896], ["S", "4a", 0, 0.3039, 0.0243], ["S", "4a", 0, 0.3152, 0.3104], ["S", "4a", 0, 0.3452, 0.6772], ["S", "4a", 0, 0.4987, 0.4166]]}}, "values": {"formation_energy_eV_per_atom": -2.024, "energy_above_hull_meV_per_atom": 57, "cohesive_energy_eV_per_atom": 5.09, "band_gap_eV": 0.26, "gap_is_direct": false, "least_direct_gap_eV": 0.33, "density_g_per_cm3": 4.13, "volume_Å3_per_atom": 25.84, "magnetic_order": "antiferromagnetic", "kind_of_order_is_decided_in_this_method": true, "net_moment_μB_per_formula_unit": 0.0, "dimensions_of_bonding": 3, "is_polar": true, "nearest_neighbours_Å": {"Mn–S": 2.21, "Y–S": 2.6, "Ba–S": 3.1}, "neighbours": {"Ba1 and Ba2": "8 S at 3.10 to 3.58 Å", "Y": "6 S at 2.60 to 2.92 Å [YS₆ octahedron, uneven bonds, angles 82 to 100°]", "Mn": "4 S (1 at 2.21, 2 at 2.32 and 1 at 2.38 Å) [MnS₄, with angles of 98, 106, 107 and 128°]", "S1": "2 Mn at 2.32 Å (128° apart), 1 Y at 2.92 Å and 2 Ba at 3.57 and 3.58 Å", "S2": "2 Y at 2.72 Å (100° apart) and 3 Ba (2 at 3.22 and 1 at 3.28 Å)", "S3": "1 Mn at 2.38 Å, 2 Y at 2.82 Å and 3 Ba (2 at 3.32 and 1 at 3.37 Å)", "S4": "1 Y at 2.60 Å and 4 Ba (2 at 3.10 and 2 at 3.11 Å)", "S5": "1 Mn at 2.21 Å and 4 Ba (2 at 3.16 and 2 at 3.20 Å)"}, "shortest_distances_of_other_pairs_Å": {"Y–Mn": 3.48, "Ba–Mn": 3.91}, "lowest_mixture_of_other_formulas": [{"formula": "BaY2S4", "space_group": "Pnma", "share_of_atoms": 0.389, "formation_energy_eV_per_atom": -2.511, "structure_is_from": "the Materials Project"}, {"formula": "Ba2MnS3", "space_group": "Pnma", "share_of_atoms": 0.333, "formation_energy_eV_per_atom": -2.046, "structure_is_from": "the Materials Project"}, {"formula": "BaMnS3", "space_group": "Pnma", "share_of_atoms": 0.278, "formation_energy_eV_per_atom": -1.518, "structure_is_from": "OQMD"}], "energy_above_that_mixture_meV_per_atom": 57}, "notes_on_the_results": {"notes": ["Through its 8 S, Ba1 shares faces with 3 Ba, edges with 3 Ba, 3 Y and 2 Mn, and corners with 4 Ba, 3 Y and 2 Mn. Through its 8 S, Ba2 shares faces with 3 Ba, edges with 3 Ba, 3 Y and 2 Mn, and corners with 4 Ba, 3 Y and 1 Mn. Through its 6 S, Y shares edges with 6 Ba, 2 Y and 2 Mn, and corners with 6 Ba. Through its 4 S, Mn shares edges with 4 Ba and 2 Y, and corners with 3 Ba and 2 Mn (Mn–S–Mn 128°).", "The formation energy is relative to bcc Ba, hcp Y (ferromagnetic in r²SCAN+rVV10, unlike the real metal; the moments lower that metal by about 40 meV per Y atom), antiferromagnetic δ-Mn (lower in r²SCAN+rVV10 than its usual form) and orthorhombic S₈.", "Against the structure on which the magnetic orders were first compared, the lowest one's relaxation shifts atoms by up to 0.10 Å.", "Calculated moments can open a gap as narrow as this crystal's in one that is really a metal, as r²SCAN's do in TaSe₂, though a real gap may also be wider."]}, "run_times": {"relaxation_and_ground_state": ["The learned potential PET-OMat, first guess at the structure, which DFT may not use (18 atoms): 11 s on 4 vCPUs (AMD EPYC).", "r²SCAN+rVV10 single point (18 atoms, 24 k-points, spin-polarised): 44 s on 4 vCPUs (AMD EPYC).", "r²SCAN+rVV10 single point, 17 runs (spin-polarised): from 23 s (18 atoms, 120 k-points, light settings) to 4.3 min (72 atoms, 36 k-points, light settings) on 16 vCPUs (AMD EPYC), summing to 20 min.", "r²SCAN+rVV10 relaxation, 2 runs (spin-polarised): 61 s (18 atoms, 120 k-points, 8 steps) and 82 s (36 atoms, 24 k-points, 7 steps) on 16 vCPUs (AMD EPYC).", "r²SCAN+rVV10 single point with band energies, 3 runs (36 atoms, 96 k-points, spin-polarised): from 2.3 min (bands at 22 k-points) to 5.0 min (bands at 79 k-points) on 16 vCPUs (AMD EPYC), summing to 10 min.", "Together these used 8.7 vCPU-hours."]}}